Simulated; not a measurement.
{"what": "Modifying a surface, as before an etch: added HF, on fluorinated wurtzite ZnO(0001), with 5.6 bridging F per nm²", "coverage": "4 HF molecules in the cell, which is 3.7 per nm², or 1/3 for each (1×1) cell of the unreconstructed face", "series": "The coverage changes, through 1, 2, 4, 6 and 8 in the cell.", "method": "Plane-wave PAW DFT in our DFT code, with a smooth cutoff centred on 570 eV, a Γ-centred 2×2 mesh, a dipole correction, and Gaussian smearing of 0.02 eV, extrapolated to zero. Slabs and gases were relaxed in r²SCAN+rVV10. RPBE, rev-vdW-DF2 and HSE06 are single points on the r²SCAN+rVV10 structures and lattice, and of those only rev-vdW-DF2 has dispersion. The cell keeps the untreated lattice, so a modified layer can be strained. Energies have no zero-point, thermal or spin–orbit terms, and none is a barrier. Each slab's energy had a search for lower electronic states, spin-polarised ones included (a lighter one in HSE06). Each gas is the lowest of a few shapes, in each functional's own lowest spin, which needn't be the measured ground state.", "starting_surface": "Zn₄₈F₆H₆O₄₈, over 108.1 Å². The slab was cut from the bulk crystal, with 4 bilayers, of which the lowest 2 are held. It has one F for every two top Zn, at places that were sought with the learned potential PET-MAD and ranked in r²SCAN+rVV10. Its back has H on half of the O, which fills its bands. The slab is undoped, so the field of the crystal's spontaneous polarisation isn't screened by carriers.", "search": "Basin hopping with short anneals, on the learned potentials PET-MAD-XS and PET-MAD-S (1.6), which have no spin, tried 7,866 structures, with the added atoms on the surface, in its bonds and beneath it. From the lowest, 400 more were tried on another learned potential. The lowest structures at a lower coverage (repeated at other sites) were also tried here, first on a learned potential. The surface's own atoms could move, but none was added or lost. A structure didn't count if a molecule had come off (but for a hydride that hydrogen bonds hold), if two like added atoms had bonded, if one lay among the held atoms, or if it stood over 6 Å above the starting top. DFT calculated 20 of them and relaxed 13, with PET-MAD-S choosing the optimiser's steps. The lowest in this cell needn't be the real surface's form, nor one that it can reach.", "known_errors": "This surface's values haven't been checked against measurements. On elemental metals, r²SCAN+rVV10 overbound 14 measured adatoms by a mean 12% of their bonds (0.41 eV), and RPBE erred by 5%. Against nine measured enthalpies of reactions among main-group gases, the bare electronic energies were off by a mean 2% (0.16 eV) in r²SCAN+rVV10, 8% in RPBE, 5% in rev-vdW-DF2 and 2% in HSE06. Against four of tungsten's fluorides, which also lack spin–orbit coupling, r²SCAN+rVV10 overbound by a mean 7% (0.9 eV). Removal energies haven't been checked against measurements, and aren't etch rates. They can jump by several eV between coverages, with how well the hole heals. Of about 1,600 whose remaining atoms another calculation also reached, a fifth were over 10% lower with the rest in its lowest known form. RPBE's removal energies can be far below the others'. In one test each on Si, TiN and HfO₂, relaxing the slabs in RPBE at its own volume raised them by 1, 5 and 19% (up to 0.65 eV), which closed under a fifth of that difference. A second search, twice as hard and from another seed, ended over 0.05 eV a cell above or below the first in 3 of 78 plain overlayers, and in 33 of 76 rebuilt layers. Those 33 differed by a median 3% of the mean reaction energy (0.04 eV), and four by over 10%. On the same structures and one k-point, VASP differed from our DFT code by a mean 0.7% in both 173 reaction energies (0.01 eV) and 100 removal energies (0.03 eV). Lower structures can still have been missed. A rebuilt layer's shift of levels depends on the structure that its search ended in, which all the methods share. In 76 such layers a second search moved it by a mean 22% (0.24 eV) in r²SCAN+rVV10, and by up to 2 eV, with a change of sign. It moved 78 plain overlayers' shifts by a mean 4%, and seven of those by 0.05 to 0.5 eV.", "lowest_structure_in_r²SCAN+rVV10": "Back bonds broken in the cell: 9 (1 of them to the starting surface's bridging OH, NHₓ or F). Added atoms that lie beneath a neighbour, other than H on N, O or a halogen: 3. Still whole: 0 of the 4 HF. New bonds among the surface's own atoms: 2 Zn–F and 4 Zn–O.", "reaction_energies_eV (negative is downhill)": [{"reaction": "HF(g) → HF(surface, split or whole)", "mean_from_the_starting_surface": {"r²SCAN+rVV10": -1.58, "RPBE": -0.99, "rev-vdW-DF2": -1.3, "HSE06": -1.31}, "methods_on_its_sign": "they agree", "mean_from_2_to_4_in_the_cell": {"r²SCAN+rVV10": -1.47, "RPBE": -0.89, "rev-vdW-DF2": -1.2, "HSE06": -1.2}}], "taking_off_an_atom": {"about": "The energy to take one atom of the surface into the gas, alone or with ligands from within 5 Å. PET-MAD-S ranked up to 12 unlike atoms that have enough within that reach, mostly with only their own and the nearest others, and DFT relaxed what the easiest of those left behind. That had no further search, so each value is an upper bound on its reaction's energy in this cell. A lone atom was taken from a modified site. Bonds and moves are net changes, since a like atom can drop into the hole. Only these products were tried.", "from_this_surface": [{"leaves_as": "ZnF₂(g)", "its_unpaired_electrons_in_r²SCAN+rVV10": 0, "energy_eV": {"r²SCAN+rVV10": 4.26, "RPBE": 2.36, "rev-vdW-DF2": 3.48, "HSE06": 3.36}, "methods_on_the_sign": "they agree", "bonds_cut": {"Zn–O": 1, "Zn–F": 7}, "its_ligands": "It had 2 of its 2 ligands already.", "atoms_tried": 12, "largest_move_of_the_rest_Å": 0.32}, {"leaves_as": "H₂O(g)", "its_unpaired_electrons_in_r²SCAN+rVV10": 0, "energy_eV": {"r²SCAN+rVV10": 2.25, "RPBE": 1.39, "rev-vdW-DF2": 1.92, "HSE06": 1.9}, "methods_on_the_sign": "they agree", "bonds_cut": {"Zn–O": 3, "O–H": 1}, "its_ligands": "It had 1 of its 2 ligands, and took 1 from other atoms.", "atoms_tried": 6, "largest_move_of_the_rest_Å": 0.31}]}, "the_modified_layer": {"about": "All in r²SCAN+rVV10, as means over each group. For the surface's own atoms, two numbers are the values before and after the modification. Bonds are judged by distance. A back bond joins two of the starting surface's atoms, other than H and terminal groups, and counts as broken once it's 25% longer or another atom has gone into it. ICOHP (more negative for a stronger covalent bond, and not a bond energy) and the bond order ICOBI come from our DFT code's own, still provisional projection, and compare only between bonds of the same elements. Bader's charges are left out where their basins are in doubt. Löwdin's depend on the projection, and show only trends. The starting surface already has atoms like the added ones, so which count as added, here and in the structure, goes only by matching their places, and differs from the net change. That also counts any contact that has only slipped across our limit for a bond, with hardly a move.", "added_atoms": [{"atoms": "3 F, bonded to 4 Zn, with at least one of those over 0.6 Å above it", "height_over_those_Å": -0.37, "Bader_charge_e": -0.8, "Löwdin_charge_e": -0.73, "F–Zn": {"length_Å": 2.194, "range_Å": [1.96, 2.37], "ICOHP_eV": -0.88, "ICOBI": 0.09}}, {"atoms": "1 F, bonded to 3 Zn", "height_over_those_Å": 0.9, "Bader_charge_e": -0.78, "Löwdin_charge_e": -0.73, "F–Zn": {"length_Å": 2.109, "range_Å": [1.97, 2.26], "ICOHP_eV": -1.14, "ICOBI": 0.13}}, {"atoms": "4 H, bonded to 1 O", "height_over_those_Å": 0.95, "Bader_charge_e": 0.58, "Löwdin_charge_e": 0.42, "H–O": {"length_Å": 0.962, "ICOHP_eV": -9.3, "ICOBI": 0.8}}], "net_change_in_the_count_of_F_atoms, by_their_bonds_to_atoms_other_than_H": {"F with 4": 4}, "lowest_and_highest_added_atom_over_the_starting_top_Å": [-2.01, 1.06], "mean_distance_to_the_nearest_like_added_atom_Å": {"F": 2.8, "H": 3.95}, "the_surface's_atoms": [{"atoms": "4 lifted O, bonded to 1 H of the added atoms", "rise_Å": 1.93, "Bader_charge_e": [-1.28, -1.23], "change_of_Löwdin_charge_e": 0.26, "back_bonds_an_atom": {"before": 4.0, "kept": 2.0, "broken": 2.0, "new": {"Zn": 1.0}}, "kept_back_bonds": {"to": "Zn", "length_Å": [1.969, 2.052], "ICOHP_eV": [-2.02, -1.71], "ICOBI": [0.264, 0.214]}}, {"atoms": "6 Zn, bonded to 1 F of the added atoms", "rise_Å": 0.1, "Bader_charge_e": [1.31, 1.36], "change_of_Löwdin_charge_e": 0.02, "back_bonds_an_atom": {"before": 4.2, "kept": 3.5, "broken": 0.7, "new": {"O": 0.2, "F": 0.2}}, "kept_back_bonds": {"to": "F, O", "length_Å": [2.001, 2.005], "ICOHP_eV": [-1.84, -1.84], "ICOBI": [0.234, 0.232]}}, {"atoms": "3 Zn, bonded to 2 F of the added atoms", "rise_Å": 0.45, "Bader_charge_e": [1.34, 1.43], "change_of_Löwdin_charge_e": 0.03, "back_bonds_an_atom": {"before": 4.3, "kept": 4.0, "broken": 0.3}, "kept_back_bonds": {"to": "F, O", "length_Å": [2.016, 2.057], "ICOHP_eV": [-1.73, -1.57], "ICOBI": [0.223, 0.194]}}, {"atoms": "1 Zn, bonded to 3 F of the added atoms", "rise_Å": 0.31, "Bader_charge_e": [1.37, 1.47], "change_of_Löwdin_charge_e": 0.05, "back_bonds_an_atom": {"before": 5.0, "kept": 3.0, "broken": 2.0}, "kept_back_bonds": {"to": "F, O", "length_Å": [2.117, 2.047], "ICOHP_eV": [-1.23, -1.42], "ICOBI": [0.153, 0.173]}}], "broken_back_bonds_in_the_cell": 9}, "levels_eV": {"about": "The edges are the highest filled and lowest empty levels on the mesh, from the vacuum over the top face. The whole slab's are often states of its untreated back, so the upper half's take only levels with a third or more of their weight above about the starting slab's middle, and can jump by 1 eV or more as a level crosses that share. They are a thin slab's, which may be surface states, and aren't the bulk's ionisation energy or electron affinity.", "edges": {"r²SCAN+rVV10": {"before": {"whole_slab": [-6.83, -5.19], "upper_half": [-6.83, -5.19]}, "after": {"whole_slab": [-5.84, -4.15], "upper_half": [-5.84, -4.15]}}, "HSE06": {"before": {"whole_slab": [-7.66, -4.72], "upper_half": [-7.66, -4.72]}, "after": {"whole_slab": [-6.72, -3.75], "upper_half": [-6.72, -3.75]}}}, "rise_of_the_vacuum_level_over_the_held_atoms'_potential": {"r²SCAN+rVV10": -0.95, "RPBE": -0.93, "rev-vdW-DF2": -0.99, "HSE06": -0.87}}, "other_structures": {"others_that_r²SCAN+rVV10_relaxed_to_within_0.01_to_0.2_eV_a_cell": 6, "some_with_other_sites_or_bonds (which needn't be the next lowest)": [{"r²SCAN+rVV10_energy_above_this_one_eV_a_cell": 0.05, "added_atoms": "4 H bonded to 1 O; 2 F bonded to 3 Zn; 2 F bonded to 4 Zn, with at least one of those over 0.6 Å above it. Broken bonds of the surface's own: 10. New ones: 8."}, {"r²SCAN+rVV10_energy_above_this_one_eV_a_cell": 3.11, "added_atoms": "4 H bonded to 1 F; 2 F bonded to 1 H; 2 F bonded to 1 H and 1 Zn. Broken bonds of the surface's own: 0."}]}, "structure": {"about": "Relaxed in r²SCAN+rVV10, in Cartesian Å, and without its 54 deepest atoms.", "cell": [[11.174, 0.0, 0.0], [-5.587, 9.677, 0.0], [0.0, 0.0, 30.0]], "added": ["H 2.92 4.57 13.70", "H 8.48 4.66 13.68", "H 5.55 9.45 13.65", "H 2.52 8.33 13.65", "F 8.04 1.63 12.71", "F 7.29 3.26 10.69", "F 7.27 0.06 10.67", "F 4.62 4.89 10.63"], "others": ["F -0.15 6.32 12.81", "F -0.03 3.03 12.80", "O 2.82 4.69 12.75", "O 8.36 4.70 12.73", "O 5.49 9.51 12.70", "O 2.61 8.22 12.69", "F 5.29 6.48 12.69", "F 5.54 3.42 12.68", "F -0.14 9.63 12.67", "Zn 3.42 6.46 11.94", "Zn 6.52 4.99 11.91", "Zn 9.18 0.10 11.86", "Zn 6.27 1.65 11.85", "Zn 0.73 7.85 11.75", "Zn -1.81 3.19 11.73", "Zn 0.87 4.70 11.63", "Zn 6.40 8.09 11.58", "Zn 3.63 3.28 11.55", "Zn -1.84 6.22 11.52", "Zn 0.71 1.55 11.51", "Zn -1.77 9.63 11.25", "O 7.37 6.52 10.93", "O -3.70 9.66 10.89", "O 1.79 6.38 10.84", "O 4.57 1.71 10.81", "O 1.81 3.07 10.81", "O 10.01 1.52 10.79", "O -1.03 7.92 10.77", "O -0.94 4.67 10.71", "F 4.50 8.04 10.63", "Zn 7.40 6.44 8.97", "Zn 1.78 6.39 8.94", "Zn -3.77 9.66 8.92", "Zn 1.77 3.17 8.89", "Zn 10.13 1.58 8.87", "Zn 4.55 1.61 8.85", "Zn -1.03 7.98 8.82", "Zn -0.99 4.78 8.81", "Zn 7.39 3.21 8.72", "Zn 1.77 9.63 8.72", "Zn 4.56 4.82 8.64", "Zn 4.56 8.04 8.64", "O 6.47 8.04 8.24", "O 6.46 4.85 8.22", "O 0.83 1.55 8.22", "O 6.43 1.60 8.21", "O 0.85 8.00 8.21", "O 0.89 4.79 8.20", "O -1.93 9.65 8.18", "O -1.98 6.39 8.15", "O 3.62 3.20 8.15", "O 3.62 9.65 8.14", "O 3.61 6.43 8.14", "O 9.23 3.18 8.13"]}, "run_times": ["r²SCAN+rVV10 relaxation of the starting surface in our DFT code, with other functionals' single points (108 atoms): 796 s on 16 vCPUs (AMD EPYC).", "r²SCAN+rVV10 relaxations of a gas in our DFT code, with other functionals' single points, 3 runs (2 to 3 atoms): 800 to 1,851 s each on 8 vCPUs (AMD EPYC, Intel Xeon).", "relaxations with the treatment undone, on the learned potential PET-MAD-S (1.6): 38 s on 16 vCPUs (Intel Xeon).", "HSE06 single points in our DFT code, from r²SCAN+rVV10's states (108 atoms): 33 s on one H200.", "basin hopping on the learned potentials PET-MAD-XS and PET-MAD-S (1.6), 2 runs (116 atoms): 1,440 to 2,213 s each on 16 vCPUs (AMD EPYC).", "random changes to structures, with no calculation, 2 runs: 8 to 9 s each on 4 vCPUs (AMD EPYC).", "relaxations with a learned potential, and not DFT, 3 runs (116 atoms): 2 to 31 s each on one shared H100.", "r²SCAN+rVV10 relaxations of a coverage's candidates in our DFT code, with other functionals' single points (116 atoms): 2,828 s on 16 vCPUs (Intel Xeon).", "r²SCAN+rVV10 relaxations of the surfaces that products leave behind, in our DFT code, with other functionals' single points (113 atoms): 1,094 s on 16 vCPUs (AMD EPYC).", "HSE06 single points in our DFT code, from r²SCAN+rVV10's states (113 atoms): 3,386 s on 32 vCPUs (AMD EPYC 9755)."]}